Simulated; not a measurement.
{"formula": "CsBaCo2Br8", "space_group": "P-1", "property": "Bader charges", "method": {"name": "r²SCAN+U+rVV10 (U = 2.3 eV on Co), with Bader's analysis of the density", "program": "our DFT code", "known_error": "In our tests on over 100 crystals, our DFT code's and VASP's mean charges of an element differed by 0.01 e in the median, and by about 0.3 e at most, in perchlorates, where our DFT code's match a calculation with all the electrons."}, "notes": ["Sites are numbered by element in the order of the structure's list, and are given only where an element's atoms differ by 0.05 e or more.", "A Bader charge is not an oxidation state: in a salt it's usually smaller, and in an alloy it also counts how the atoms share the space.", "Our own script averages the atoms' charges, and gives any maximum of the density on a bond between two like atoms of a non-metal or metalloid to those atoms.", "The remaining notes are on the crystal's structure and ground state.", "In our tests on five chlorides and bromides, the gap in r²SCAN with a U was up to 1.5 eV too narrow.", "r²SCAN+U+rVV10 can choose the wrong magnetic order, or give one to a crystal that really has none.", "With a U, an order of the d orbitals can distort a crystal far more than it really does."], "values": {"mean_charges_e": {"Cs": 0.87, "Ba": 1.6, "Co": 1.09, "Br": -0.58}, "charges_of_unlike_sites_e": {"Br1": -0.65, "Br2": -0.66, "Br3": -0.36, "Br4": -0.65}, "mean_basin_volumes_Å3": {"Cs": 39.6, "Ba": 28.9, "Co": 13.8, "Br": 40.6}}, "structure": {"cell": {"a": 6.884, "b": 7.117, "c": 10.548, "alpha": 71.94, "beta": 89.78, "gamma": 61.23}, "sites": [["Cs", "1a", 0, 0, 0], ["Ba", "1f", 0.5, 0, 0.5], ["Co", "2i", 0.2798, 0.5002, 0.7603], ["Br", "2i", 0.0514, 0.1296, 0.3109], ["Br", "2i", 0.2248, 0.2191, 0.7127], ["Br", "2i", 0.3706, 0.3795, 0.0048], ["Br", "2i", 0.3963, 0.5063, 0.3251]], "relaxed_in": "r²SCAN+U+rVV10 (U = 2.3 eV on Co)", "starting_structure": "a calculated one from the Alexandria database"}, "ground_state": {"method": "r²SCAN+U+rVV10", "program": "our DFT code", "energy_above_hull_meV_per_atom": 112, "magnetic_order": "antiferromagnetic"}, "notes_on_the_results": {"notes": ["The remaining notes are on the crystal's structure and ground state.", "The crystal's relaxation began in space group R-3 with 12 atoms in the primitive cell, and didn't keep that symmetry."]}, "run_times": {"this_property": ["Our DFT code, r²SCAN+U+rVV10 single point with Bader charges (24 atoms, 54 k-points, spin-polarised): 3.5 min on 16 vCPUs (Intel Xeon)."]}}